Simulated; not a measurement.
{"formula": "Rb2PdBr2Cl2", "space_group": "Cmmm", "property": "refractive index and optical absorption", "method": {"name": "r²SCAN+rVV10 by independent particles, moved to HSE06's gap, without excitons, local fields, phonons or spin–orbit coupling", "program": "dft", "known_error": "In our tests on 54 crystals with direct gaps over 1.2 eV, it missed the refractive index measured below the gap by 3% on average, while Abbe numbers were about a quarter too high, and absorption near the edge was often only half the measured."}, "notes": ["If this gap lies between the filled and the empty d levels of Pd, excitations within that shell can absorb light far below it.", "The onsets share the error of HSE06's gap. We have no test on such crystals, and in our tests on nine compounds of Pd, Pt or Ir without moments, none an oxide, fluoride or chloride, HSE06 missed the measured gap by 0.3 eV on average, either way.", "Coordinates of k are in the reciprocal axes of the conventional cell.", "The remaining notes are on the crystal's structure and ground state.", "In our tests on compounds of Rh, Ir, Pd, Pt or Au with oxygen or a halogen, the gap in r²SCAN+rVV10 was typically 30 to 50% narrower than HSE06's, which may itself be too wide."], "caution": "Some of these results are doubtful; see the notes after them.", "values": {"refractive_index_at_long_wavelengths": 1.77, "electronic_permittivity": 3.12, "refractive_index_at_589_nm": 1.82, "refractive_index_at_589_nm_by_polarisation": {"along a": 1.95, "along b": 1.85, "along c": 1.64}, "birefringence_at_long_wavelengths": 0.257, "birefringence_at_589_nm": 0.316, "abbe_number": null, "onset_of_direct_absorption_at_1_per_μm_eV": 3.75, "onset_above_band_gap_eV": 1.03, "onset_of_direct_absorption_at_10_per_μm_eV": 4.3, "direct_absorption_at_589_nm_per_μm": 0, "efficiency_of_an_ideal_solar_cell_0.5_μm_thick_by_direct_absorption_percent": 0.8}, "structure": {"cell": {"a": 9.804, "b": 10.857, "c": 4.365}, "sites": [["Rb", "4e", 0.25, 0.25, 0], ["Pd", "2c", 0.5, 0, 0.5], ["Br", "4h", 0.249, 0, 0.5], ["Cl", "4j", 0, 0.2865, 0.5]], "relaxed_in": "r²SCAN+rVV10", "starting_structure": "a calculated one, made by putting other elements into a structure from the Materials Project or the Crystallography Open Database and relaxing it with the learned potential PET-OMat"}, "ground_state": {"method": "r²SCAN+rVV10", "program": "dft", "energy_above_hull_meV_per_atom": 0, "magnetic_order": "none"}, "notes_on_the_results": {"notes": ["Every transition is moved up by 1.19 eV, which makes the least direct gap 2.72 eV, as in HSE06. That is also its band gap.", "The transition across r²SCAN+rVV10's least direct gap, at the zone-boundary point k = (0, 1, 0), is forbidden or nearly so: its Kane energy 2|p|²/m is under 0.01 eV. The first transition at that point whose mean Kane energy is 1 eV or more lies 1.70 eV higher.", "Direct absorption that is under 1 per μm, but can still matter in a thick piece, begins at the least direct gap of 2.72 eV.", "Some polarisation reaches 1 per μm at 3.47 eV, and at 5.95 eV all of them do, a spread of 2.48 eV. By axis, it is first reached at 3.93 eV along a, 3.47 eV along b and 5.95 eV along c. In between, the strongest absorption falls back to 2.0 per μm, at 5.09 eV.", "Up to 10 eV, the mean ε₂, smoothed by 0.1 eV, has peaks of 3.9 at 4.5 eV and 3.2 at 5.8 eV.", "The mean index rises by 0.0430 from 656 to 486 nm, for an Abbe number of 19.0, which doesn't count, since the crystal absorbs at or near those wavelengths.", "Sunlight (AM1.5G) offers 3.8 mA/cm² above the band gap of 2.72 eV, of which a film 500 nm thick on a mirror, with no reflection at its front, absorbs 0.4. With only the radiative loss of a perfect absorber with that gap, a film's efficiency would be 0.8%.", "Spin–orbit coupling, which is left out, narrows the band gap by 0.06 eV, and may move the onsets by as much."]}, "run_times": {"this_property": ["HSE06 single point with band energies (7 atoms, 54 k-points, bands at 6 k-points): 12 s on 16 vCPUs (AMD EPYC).", "r²SCAN+rVV10 single point with independent-particle optics (7 atoms, 72 k-points, 36-point k-mesh for the optics, 78 bands, k·p interpolation between the k-points): 39 s on 4 vCPUs (AMD EPYC).", "r²SCAN+rVV10 single point with independent-particle optics (7 atoms, 72 k-points, 1 k-point for the optics, 20 empty bands): 15 s on 4 vCPUs (AMD EPYC).", "Together these used 6.8 vCPU-minutes."]}}